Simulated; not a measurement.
{"formula": "V3Si", "space_group": "Pm-3n", "property": "the elastic constants, and the bulk, shear and Young's moduli, in a hybrid", "method": {"name": "small strains in a hybrid, starting from the crystal as relaxed in HSEsol", "program": "dft", "run_in": "HSEsol", "as_run": ["There are no reliable elastic constants in HSEsol. The change in r²SCAN's energies between the two k-meshes doesn't fit a stress that is linear in the strain, so it can't correct for the coarse k-mesh."], "in_general": "The crystal is strained slightly along each independent direction, in the hybrid that relaxed it and its own magnetic order. Each cell's atoms are relaxed on a coarse k-mesh, and r²SCAN's change of stress on a fine one corrects for that, except in a magnetic or correlated insulator, or where a strain nearly closes r²SCAN's gap. The moduli are Hill's means at 0 K. The DFT code relaxes the crystal and each strained cell's atoms, and gives the stresses. Our own scripts combine them and fit the constants."}, "caution": "Some of these results are doubtful; see the notes after them.", "values": {"bulk_modulus_in_GPa": null, "shear_modulus_in_GPa": null, "Young's_modulus_in_GPa": null}, "structure": {"cell": {"a": 4.621}, "sites": [["V", "6c", 0.25, 0, 0.5], ["Si", "2a", 0, 0, 0]], "relaxed_in": "HSEsol", "starting_structure": "a measured one from the Crystallography Open Database"}, "notes_on_the_results": {"notes": ["There are no reliable elastic constants in HSEsol. The change in r²SCAN's energies between the two k-meshes doesn't fit a stress that is linear in the strain, so it can't correct for the coarse k-mesh.", "A linear fit to the stresses all the same gives, in GPa, C₁₁ = 276, C₁₂ = 207, C₄₄ = 60.8 (atoms relaxed under strains of about 2%). Hill's mean of those gives a bulk modulus of 230 GPa and a shear modulus of 48.5 GPa. These numbers may be far off, and don't count as results."]}, "run_times": {"this_calculation": ["r²SCAN relaxation in a fixed cell for the elastic constants, 3 runs (8 atoms, 15×15×15 k-mesh, spin-polarised): from 12 s (1 step) to 2.0 min (4 steps) on 16 vCPUs (AMD EPYC), summing to 4.1 min.", "HSEsol relaxation in a fixed cell for the elastic constants, 4 runs (8 atoms, 108 k-points, spin-polarised): from 40 s (1 step) to 32 min (7 steps) on 16 vCPUs, summing to 47 min.", "r²SCAN single point for the elastic constants, 8 runs (8 atoms): from 4 s (108 k-points) to 29 s (256 k-points, spin-polarised) on 4 vCPUs (Intel Xeon), summing to 2.0 min.", "r²SCAN single point for the elastic constants, 3 runs (8 atoms, 15×15×15 k-mesh): from 13 s to 46 s (both of those: spin-polarised) on 16 vCPUs (AMD EPYC), summing to 72 s.", "HSEsol single point for the elastic constants, 2 runs (8 atoms, 256 k-points): 39 s and 2.7 min (spin-polarised) on 16 vCPUs (AMD EPYC).", "Together these used 15 vCPU-hours."]}}